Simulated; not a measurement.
{"material": "A free film of tetragonal (P4₂/nmc) Hf0.5Zr0.5O2 with (110) faces, 6 layers of cations thick, at its crystal's own lattice, with 3 × (H2O taken up) on each face of the cell", "series": ["A free film of tetragonal (P4₂/nmc) Hf0.5Zr0.5O2 with (110) faces, 6 layers of cations thick, at its crystal's own lattice, with both faces ended alike. What changes is the ending.", "A free film of a compound in the phase tetragonal (P4₂/nmc) with (110) faces, 6 layers of cations thick, at its crystal's own lattice, with 3 × (H2O taken up) on each face of the cell. What changes is the compound.", "A free film of Hf0.5Zr0.5O2 with faces that come from the fluorite cube's {100}, 6 layers of cations thick, at its crystal's own lattice, with 3 × (H2O taken up) on each face of the cell. What changes is the phase and its face.", "A free film of tetragonal (P4₂/nmc) Hf0.5Zr0.5O2 with (110) faces, 6 layers of cations thick, at its crystal's own lattice, with n × (H2O taken up) on each face of the cell. What changes is the number n."], "method": "Plane-wave PAW DFT in VASP 6.6.1, with static nuclei and a 600 eV cutoff, on a neutral periodic film of Hf6Zr6O30H12 with 14 Å of vacuum and a dipole correction. It was cut from the crystal's r²SCAN+rVV10 structure (indexed on a cell of 3.580, 3.580 and 5.181 Å at 90.0°, 90.0° and 90.0°), with a face of 5.062 × 5.181 Å at 90.0°. Hf and Zr fill alternate planes, which cross the film. Energies are on a 2×2 k-mesh that is shifted off Γ. Levels are on a 2×2 one with Γ, which can miss a band's edge, and so are HSE06's energies, as differences from r²SCAN+rVV10's. One-shot HSE06 is HSE06's energy and levels on r²SCAN+rVV10's orbitals, without self-consistency. There is no vibrational energy, substrate or electrode. The learned potential PET-MAD, with an electrostatic term of ours, relaxed 633 arrangements of a face on 1 cut of the crystal, with the inside held, and then 48 whole films. It also relaxed 14 starts made from the forms that like films take at another thickness or strain, in a smaller cell or in a like compound, or from its own with Hf and Zr exchanged. With steps from PET-MAD, r²SCAN+rVV10 relaxed 4 structures, and this is the lowest that keeps the phase. The others ended +0.01, +0.03 and +0.04 eV from it. No larger cell was searched, and no other phase unless this film or a like one fell into it. Every atom was free, with no symmetry. The other functionals' values are single points on that structure and on its crystal's. By our own marks, a film keeps its phase if at most a twentieth of its middle layers' bonds break, as few are new, and as vectors they lie within 0.3 Å of the crystal's on average, and keep 40% of the differences between their lengths. A bond that moves by over 1.2 Å counts as broken.", "known_errors": ["r²SCAN+rVV10's adsorption energies of water, with no vibrations, against 10 heats measured on oxides' powders: 39% off on average (our mark is 25%), and 10 are too large in size; the changes between them are 59% off (mark 50%), and 26 of 33 go the right way. This missed our marks.", "r²SCAN+rVV10's adsorption energies of water and ammonia, with no vibrations, against 6 from thermal desorption off single faces of TiO2 and MgO: 24% off on average (our mark is 25%), and 5 are too large in size; the changes between them are 40% off (mark 50%), and 6 of 6 go the right way. This met our marks.", "r²SCAN+rVV10's surface energies with water, against 7 measured on powders: 62% off on average (our mark is 25%), and 0 are too large in size; the changes between them are 92% off (mark 50%), and 13 of 17 go the right way. This missed our marks.", "The crystals' ionisation energies in HSE06, one-shot or self-consistent, against 9 from photoemission on oxides and GaN: 7% off on average (our mark is 10%), and 3 are too large in size; the changes between them are 71% off (mark 50%), and 24 of 27 go the right way. This missed our marks.", "A search with twice the effort, from another seed, found a lower form, by over 0.02 J/m², in 3 of 34 films with an ending or moved ions that keep their phase. The largest gain was 0.09 J/m², or 8% of their mean surface energy.", "The records give the forms so found, but a film with no such start may have missed as much.", "With hydrogen on the faces, the levels depend on which of several nearly tied arrangements is lowest. In 33 of our first 94 watered films with several forms, those within 0.1 eV of each other differed by over 0.5 eV in the vacuum's step, and by up to 1.9 eV, or 30% of an ionisation energy.", "In PBEsol, Quantum ESPRESSO's energies for each area differ from VASP's by 1.1% on average, in 82 of our bare films.", "On average over the 306 of our bare Hf0.5Zr0.5O2 films that had both, one-shot HSE06 differs from self-consistent HSE06 by 0.2% in the energy for each area, +0.05 eV (+0.6%) in the ionisation energy and +0.13 eV (+2.4%) in the gap."], "doubts": ["Some of these results are doubtful; see the notes after them."], "thickness_at_the_crystal's_density_nm": 1.52, "r²SCAN+rVV10_phase": "Of the 48 bonds that its middle has as cut, it has broken 0, and it has made 0 new. As vectors they lie 0.02 Å from the crystal's, and have 99% of the differences between their lengths. The coordination there is 6.8. So it keeps its phase.", "energies": {"about": "The film's energy over that of its crystal and the gases, for the area of its two faces, so it's their mean. The cell takes up 6 H2O, as free molecules at 0 K.", "surface_energy_J_per_m2": {"r²SCAN+rVV10": -0.631, "r²SCAN": -0.601, "PBEsol": -0.668, "LDA": -1.161, "one-shot HSE06": -0.386, "HSE06": -0.394}, "the_compound's_usual_phase": "monoclinic (P2₁/c)", "the_film's_energy_over_that_phase's_crystal_and_the_gases_meV_per_cation": {"r²SCAN+rVV10": -77.3, "r²SCAN": -49.8, "PBEsol": -75.7, "LDA": -232.1, "one-shot HSE06": 20.7, "HSE06": 17.4}, "its_own_crystal's_part_of_that_meV_per_cation": {"r²SCAN+rVV10": 94.9, "r²SCAN": 114.1, "PBEsol": 106.6, "LDA": 84.7, "one-shot HSE06": 125.9, "HSE06": 124.8}, "coverage": "11.44 × (H2O taken up) per nm²", "energy_of_the_change_from_the_bare_film_eV": {"for": "each (H2O taken up)", "r²SCAN+rVV10": -1.541, "r²SCAN": -1.375, "PBEsol": -1.381, "LDA": -1.828, "one-shot HSE06": -1.2, "HSE06": -1.203, "methods_agree_on_the_sign": "yes"}}, "r²SCAN+rVV10_stress": {"about": "The film's stress beyond its crystal's, as the mean of its two faces. It's positive where a face would shrink, and x is along the cell's first axis.", "surface_stress_N_per_m": {"xx": -0.8, "yy": 0.24, "xy": 0.02}}, "levels_eV": {"the_top's_vacuum_over_the_bottom's": {"r²SCAN+rVV10": 0.04, "r²SCAN": 0.04, "PBEsol": 0.04, "LDA": 0.04, "HSE06": 0.04}, "about_the_edges": "Against the vacuum beside each face. The film's own edges are its last filled and first empty levels, wherever in the film they lie. The crystal's edges are those of the bulk, placed by the mean potential at the middle layers' cations, so they leave out surface states and confinement.", "the_film's_own_edges": {"r²SCAN+rVV10": {"top": {"ionisation_energy": 6.02, "electron_affinity": 1.2}, "bottom": {"ionisation_energy": 5.98, "electron_affinity": 1.16}, "gap": 4.82}, "one-shot HSE06": {"top": {"ionisation_energy": 6.8, "electron_affinity": 0.7}, "bottom": {"ionisation_energy": 6.77, "electron_affinity": 0.67}, "gap": 6.1}, "HSE06": {"top": {"ionisation_energy": 6.79, "electron_affinity": 0.97}, "bottom": {"ionisation_energy": 6.75, "electron_affinity": 0.93}, "gap": 5.82}}, "the_crystal's_edges": {"r²SCAN+rVV10": {"top": {"ionisation_energy": 6.16, "electron_affinity": 1.35}, "bottom": {"ionisation_energy": 6.12, "electron_affinity": 1.31}, "gap": 4.81}, "one-shot HSE06": {"top": {"ionisation_energy": 6.87, "electron_affinity": 0.84}, "bottom": {"ionisation_energy": 6.83, "electron_affinity": 0.8}, "gap": 6.03}, "HSE06": {"top": {"ionisation_energy": 6.88, "electron_affinity": 0.94}, "bottom": {"ionisation_energy": 6.84, "electron_affinity": 0.9}, "gap": 5.94}}, "change_in_the_crystal's_ionisation_energy_from_the_bare_film_as_the_faces'_mean": {"r²SCAN+rVV10": -2.03, "one-shot HSE06": -2.02, "HSE06": -2.03, "methods_agree_on_the_sign": "yes"}}, "r²SCAN+rVV10_structure": {"about": "Coordinations are Hoppe's effective ones, with their weighted bond lengths. An anion's charge is Bader's, with its hydrogens'. A face's anions are those down to 1.2 Å under its outer layer of cations.", "space_group_within_0.05_A": "P2_1", "its_cut_leaves_two_like_faces": true, "the_crystal": {"coordination": 6.7, "bond_A": 2.15, "bader_charge_e": 2.68, "anions": ["8 O on 4 cations at 2.22 Å, -1.34 e"]}, "layers_of_cations_from_the_top": {"coordination": [7.7, 6.3, 6.8, 6.8, 6.3, 7.7], "bond_A": [2.193, 2.129, 2.155, 2.155, 2.129, 2.193], "bader_charge_e": [2.71, 2.67, 2.68, 2.68, 2.67, 2.71]}, "spacings_between_them_A": [2.532, 2.526, 2.535, 2.526, 2.532], "their_changes_from_the_crystal's_percent": [0.0, -0.2, 0.1, -0.2, 0.0], "each_face's_anions_and_any_foreign_ones_inside": {"top": ["1 O on 4 cations at 2.23 Å, -1.33 e", "4 OH on 2 cations at 2.21 Å, -0.68 e", "1 OH2 on 0 cations, -0.01 e"], "bottom": ["1 O on 4 cations at 2.23 Å, -1.33 e", "4 OH on 2 cations at 2.21 Å, -0.68 e", "1 OH2 on 0 cations, -0.01 e"]}, "cell_A": [[5.062, 0.0, 0.0], [0.0, 5.181, 0.0], [0.0, 0.0, 34.9]], "fractional_positions": {"H": "0.5842 0.2161 0.7998; 0.6640 0.3369 0.7609; 0.2296 0.7012 0.7421; 0.3185 0.2161 0.7411; 0.9532 0.4666 0.7185; 0.5419 0.9629 0.7164; 0.0413 0.0388 0.2837; 0.4523 0.5352 0.2816; 0.8168 0.7849 0.2591; 0.7294 0.3009 0.2581; 0.1605 0.6617 0.2391; 0.0784 0.7799 0.2002", "O": "0.5300 0.3439 0.7815; 0.1852 0.6724 0.7156; 0.8123 0.3349 0.7149; 0.3177 0.1781 0.7138; 0.6799 0.8292 0.7129; 0.2667 0.7958 0.6472; 0.7296 0.2076 0.6459; 0.2314 0.2988 0.6459; 0.7673 0.7044 0.6446; 0.2446 0.7001 0.5730; 0.2500 0.2022 0.5726; 0.7500 0.2997 0.5724; 0.7414 0.7975 0.5719; 0.2471 0.3021 0.5003; 0.2476 0.7978 0.5003; 0.7476 0.2030 0.4999; 0.7471 0.6986 0.4999; 0.2413 0.2033 0.4283; 0.2498 0.7012 0.4277; 0.7499 0.7985 0.4276; 0.7445 0.3007 0.4272; 0.2667 0.2970 0.3556; 0.7311 0.7023 0.3543; 0.2292 0.7937 0.3542; 0.7661 0.2053 0.3530; 0.1794 0.1725 0.2873; 0.8171 0.8238 0.2864; 0.3115 0.6668 0.2852; 0.6847 0.3295 0.2846; 0.0254 0.6534 0.2188", "Zr": "0.9933 0.0037 0.6819; 0.4963 0.9988 0.6091; 0.9961 0.0005 0.5363; 0.4960 0.0002 0.4638; 0.9959 0.0021 0.3910; 0.4926 0.9979 0.3182", "Hf": "0.5036 0.5049 0.6807; 0.9990 0.4969 0.6084; 0.4980 0.5016 0.5365; 0.9980 0.4992 0.4637; 0.4989 0.5039 0.3918; 0.0033 0.4966 0.3195"}}, "notes_on_the_results": {"doubts": ["The bare film that its change counts from is only metastable, 0.64 J/m² over one that has left the phase, in r²SCAN+rVV10.", "Some of its molecules are on no cation, and can turn at little cost, so its levels and the vacuum's step are those of just one of many nearly tied arrangements."]}, "run_times": ["a crystal's r²SCAN+rVV10 relaxation in VASP, with steps from PET-MAD, 2 runs (12 atoms): 246 to 255 s each on 16 vCPUs (AMD EPYC).", "a search of the faces with the learned potential PET-MAD, 5 runs (36 to 54 atoms): 218 to 530 s each on 16 vCPUs (AMD EPYC, Intel Xeon).", "a film's r²SCAN+rVV10 relaxation in VASP, with steps from PET-MAD, 7 runs (36 to 54 atoms): 490 to 1,424 s each on 16 vCPUs (AMD EPYC, Intel Xeon).", "relaxations with the learned potential PET-MAD, 8 runs (36 to 54 atoms): 46 to 80 s each on 8 vCPUs (AMD EPYC, Intel Xeon).", "a film's single points in VASP, in r²SCAN+rVV10, r²SCAN, PBEsol and the LDA, with Bader's charges by critic2, 2 runs (36 to 54 atoms): 572 to 1,573 s each on 16 vCPUs (AMD EPYC, Intel Xeon).", "a film's one-shot HSE06 single point in VASP, after one in r²SCAN+rVV10, 2 runs (36 to 54 atoms): 319 to 596 s each on 16 vCPUs (Intel Xeon).", "a film's HSE06 single point in VASP, after one in r²SCAN+rVV10, 2 runs (36 to 54 atoms): 3,234 to 3,344 s each on 32 vCPUs (AMD EPYC, Intel Xeon).", "a crystal's single points in VASP, in r²SCAN+rVV10, r²SCAN, PBEsol and the LDA, with Bader's charges by critic2 (12 atoms): 136 s on 8 vCPUs (Intel Xeon).", "a crystal's one-shot HSE06 single point in VASP, after one in r²SCAN+rVV10, 3 runs (12 atoms): 97 to 210 s each on 8 vCPUs (AMD EPYC).", "a crystal's HSE06 single point in VASP, after one in r²SCAN+rVV10 (12 atoms): 750 s on 16 vCPUs (AMD EPYC).", "a crystal's single points in VASP, in r²SCAN+rVV10, r²SCAN, PBEsol and the LDA, with Bader's charges by critic2, 2 runs (12 atoms): 192 to 322 s each on 16 vCPUs (AMD EPYC).", "a crystal's HSE06 single point in VASP, after one in r²SCAN+rVV10, 2 runs (12 atoms): 929 to 1,123 s each on 32 vCPUs (AMD EPYC).", "a molecule's r²SCAN+rVV10 relaxation in VASP, and its single points in the other functionals (3 atoms): 457 s on 16 vCPUs (AMD EPYC)."]}